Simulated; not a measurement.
{"formula": "Bi12GeO20", "space_group": "I23", "property": "relaxed structure and ground state", "method": {"name": "LDA", "program": "dft", "in_general": "The crystal is relaxed with density functional theory in a plane-wave PAW code, using LDA, the local density approximation, with spin. DFT starts from a learned potential's guess (PET-MAD or PET-OMat) where that lies near the starting structure, and from the starting structure too where the guess goes far. A few collinear magnetic orders are tried wherever a moment survives, and the relaxation keeps the starting symmetry unless such an order lowers it. All this is at 0 K, for perfectly ordered crystals, without zero-point energy, spin–orbit coupling, a Hubbard U or long-range dispersion forces.", "caveats": ["Spin–orbit coupling, which is left out, may narrow this gap. In our tests on 266 insulators with bismuth, pooled over methods from PBE and r²SCAN to hybrids and G₀W₀, it took 0.45 eV off the gap in the median, and up to 1.7.", "Its PAW files were made for PBE, and in tests two programs' LDA formation energies typically differed by 0.01 eV per atom, and by 0.02 in oxides."]}, "structure": {"cell": {"a": 9.991}, "sites": [["Bi", "24f", 0.0143, 0.1744, 0.6799], ["Ge", "2a", 0, 0, 0], ["O", "8c", 0.1019, 0.1019, 0.1019], ["O", "8c", 0.3039, 0.3039, 0.3039], ["O", "24f", 0.0108, 0.3674, 0.2449]], "relaxed_in": "LDA", "starting_structure": "a measured one from the Crystallography Open Database", "before_relaxation": {"space_group": "I23", "cell": {"a": 10.145}, "sites": [["Bi", "24f", 0.0157, 0.1759, 0.6816], ["Ge", "2a", 0, 0, 0], ["O", "8c", 0.0977, 0.0977, 0.0977], ["O", "8c", 0.3019, 0.3019, 0.3019], ["O", "24f", 0.0145, 0.3655, 0.2477]]}}, "values": {"volume_Å3_per_atom": 15.11, "density_g_per_cm3": 9.66, "formation_energy_eV_per_atom": -1.525, "band_gap_eV": 2.33, "least_direct_gap_eV": 2.69, "magnetic_order": "none"}, "measured": ["Measured at an unlisted temperature: a = 10.145 Å (Abrahams et al., Journal of Chemical Physics 47, 4034, 1967; COD 1534137). The relaxed volume is 4.5% smaller. In the measured cell, the relaxed fractional coordinates put every atom within 0.08 Å of its measured place. One Ge atom's 4 nearest O in the measured crystal lie at a mean of 1.72 Å, and in the relaxed one the same atoms lie at a mean of 1.76 Å. Either the calculation or the measurement may be at fault, since published coordinates are often much less sure than the cell."], "notes_on_the_results": {"notes": ["Relaxed Bi₁₂GeO₂₀: space group I23, 33 atoms in the primitive cell, 15.11 Å³ per atom, 9.66 g/cm³", "Neighbours: Bi has 6 O (3 at 2.09 to 2.21, 2 at 2.54 to 2.57 and 1 at 2.99 Å) [1 more O at 3.10 Å]. Ge has 4 O at 1.76 Å [GeO₄ tetrahedron]. O1 has 1 Ge at 1.76 Å and 3 Bi at 2.57 Å. O2 has 3 Bi at 2.21 Å. O3 has 4 Bi (2 at 2.09 to 2.21, 1 at 2.54 and 1 at 2.99 Å, the nearest two 117° apart). The shortest Bi–Bi distance is 3.50 Å and Bi–Ge 3.64 Å.", "Formation energy: −1.525 eV per atom, from rhombohedral Bi (space group R-3m), Ge (space group Fd-3m) and O₂ molecules.", "Magnetism: no moments survive from a start with parallel spins.", "Band gap (LDA): 2.33 eV, indirect, from Γ to H. The least direct gap is 2.69 eV, at a point near k = (0.6, 0, 0). Spin–orbit coupling, which is left out, may narrow this gap. In our tests on 266 insulators with bismuth, pooled over methods from PBE and r²SCAN to hybrids and G₀W₀, it took 0.45 eV off the gap in the median, and up to 1.7. Here k is in the reciprocal axes of the conventional cell."]}, "run_times": {"this_calculation": ["LDA single point, 2 runs (33 atoms): 40 s (3×3×3 k-mesh, spin-polarised) and 44 s (5×5×5 k-mesh) on 4 vCPUs.", "LDA relaxation (33 atoms, 3×3×3 k-mesh, 11 steps): 4.7 min on 4 vCPUs (AMD EPYC).", "LDA single point with band energies, 2 runs (33 atoms, 3×3×3 k-mesh): 24 s (bands at 25 k-points) and 60 s (bands at 37 k-points) on 16 vCPUs (AMD EPYC).", "Together these used 47 vCPU-minutes."]}}